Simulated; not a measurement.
{"formula": "Y2Pd2Sn", "space_group": "Immm", "property": "optical response and colour of a metal", "method": {"name": "r²SCAN", "program": "dft", "known_error": "In our tests on 21 metals, its reflectance near 633 nm missed the measured one by 4 percentage points in the median, but by 19 to 28 in copper, TiN and AuAl₂, and in an earlier test by 38 in VN."}, "notes": ["The spectrum is that of independent particles, without local fields or spin–orbit coupling. The free electrons' damping isn't calculated, but taken as 0.1 eV. The transitions between bands are smeared by 0.1 eV, and their lifetimes, which would smooth peaks and dips, are left out.", "A reflectance is a flat surface's at normal incidence, and the colour is that of its mirror reflection in daylight. They and ε are means over polarisations. The film is free-standing and has that mean ε, and the sunlight is AM1.5G. The sphere is far smaller than the wavelength, and a value for a range is a mean over photon energy.", "The lowest plasmon is taken as the first energy at which ε₁ rises through zero with an ε₂ under 2, or under 5 if that zero is sharp. The strongest peak of energy loss can lie far higher. Over 8 eV ε₁ often grazes zero, so the plasmon can be many eV wide, and another zero could have counted. Its energy hasn't been tested against measurement."], "caution": "The crystal's structure or ground state is in some doubt; see the notes after the results.", "structure": {"cell": {"a": 4.541, "b": 5.885, "c": 8.228}, "sites": [["Y", "4i", 0, 0, 0.2958], ["Pd", "4g", 0, 0.2746, 0], ["Sn", "2b", 0, 0.5, 0.5]], "relaxed_in": "r²SCAN", "starting_structure": "a calculated one from the Alexandria database"}, "values": {"unscreened_plasma_energy_of_free_electrons_eV": 3.17, "least_unscreened_plasma_energy_over_polarisations_eV": 2.19, "polarisation_of_plasmon_and_onset": "along c", "lowest_plasmon_eV": 12.94, "interband_onset_eV": null, "reflectance_percent": {"450 nm": 38, "550 nm": 50, "633 nm": 57, "650 nm": 59}, "permittivity_at_633_nm": {"ε1": -5.1, "ε2": 16}, "interband_ε2": {"0.5 eV": 29, "0.75 eV": 33, "1 eV": 29, "1.25 eV": 29, "1.5 eV": 32, "2 eV": 15, "3 eV": 8.8, "5 eV": 8.6}, "plasmonic_quality_−ε1/ε2_at_633_nm": 0.32, "colour_CIELAB": {"L*": 76, "a*": 2, "b*": 13, "C*": 13}, "sunlight_absorbed_by_an_opaque_piece_percent": 46, "daylight_through_a_10_nm_film_percent": 34, "width_of_hyperbolic_range_eV": 0.09, "absorption_of_a_small_sphere_in_water_um2_per_um3": {"400 to 700 nm": 21, "700 to 1350 nm": 4.7}, "mean_interband_ε2_from_800_to_2500_nm": 30}, "ground_state": {"method": "r²SCAN", "program": "dft", "energy_above_hull_meV_per_atom": 19, "magnetic_order": "none"}, "notes_on_the_results": {"notes": ["The free electrons' plasma energy is 3.17 eV (3.4 along a, 2.2 along b and 3.7 along c). The plasmon is given for light polarised along c, where the crystal conducts best. That polarisation's ε₁ first rises through zero at 1.04 eV, but with an ε₂ of 25 that is too damped to count as a plasmon. The lowest zero that is sharp, or has little loss, is the plasmon at 12.94 eV.", "Up to 8 eV, the mean ε₂ of the transitions between bands has a local peak of 14 at 3.8 eV. For light polarised along c, the ε₂ of the transitions between bands is already over 1 at 0.3 eV, the lowest energy that is looked at, so no onset is given. A clear window, in which it stays under 1 just above the plasmon, is looked for only where the plasmon lies under 5 eV.", "At 633 nm, depending on the polarisation, it reflects 58% along a, 56% along b and 59% along c, a contrast of 3 points.", "The absorption of a small sphere of it in water has no strong, clear peak between 0.5 and 5 eV, but rises to 62 μm² per μm³ by 5 eV. The sphere's plasmon needs ε₁ near −3.5 and a small ε₂.", "From 0.39 eV to 0.48 eV the crystal is hyperbolic: ε₁ is negative for one polarisation and positive for another, and in both larger in size than ε₂. The loss matters least at 0.42 eV, where ε is −47 + 78i along a, 26 + 20i along b and −54 + 44i along c. Its lower end is set by the positive ε₁, and just beyond it ε is 19 + 21i along b. Its upper end is set by the negative ε₁, and just beyond it ε is −33 + 34i along c.", "The remaining notes are on the crystal's structure and ground state.", "The crystal lies 19 meV per atom above another structure of this formula, one built by analogy with a form of Ce₂Pd₂Sn, in space group P4/mbm."]}, "run_times": {"this_property": ["r²SCAN single point with independent-particle optics (5 atoms, 576 k-points, 288-point k-mesh for the optics, 89 bands, k·p interpolation between the k-points): 68 s on 4 vCPUs (Intel Xeon)."]}}